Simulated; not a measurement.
{"formula": "MgZrIr2", "space_group": "P4/mmm", "property": "electric field gradients and quadrupole couplings", "method": {"name": "r²SCAN", "program": "dft", "known_error": "These runs use's own PAW data, which differ from the ground state's."}, "notes": ["The gradients are for atoms at rest. Vzz is the tensor's principal value of largest size. A coupling is the size of eQVzz/h, for the isotope's tabulated quadrupole moment Q (Stone, IAEA, INDC(NDS)-0833, 2021).", "Spin–orbit coupling is left out, which can move the gradients at and beside Ir. In our tests it moved some heavy elements' by next to nothing, and Bi's in Bi₂Se₃ by over half."], "caution": "Some of these results are doubtful; see the notes after them.", "structure": {"cell": {"a": 3.248, "c": 6.203}, "sites": [["Mg", "1a", 0, 0, 0], ["Zr", "1b", 0, 0, 0.5], ["Ir", "2h", 0.5, 0.5, 0.2475]], "relaxed_in": "r²SCAN", "starting_structure": "a calculated one from the Open Quantum Materials Database"}, "values": {"sites": {"Mg": {"Vzz_1e21_V_per_m2": -0.05, "asymmetry": 0.0, "isotope": "25Mg", "quadrupole_coupling_size_MHz": 0.257, "highest_NQR_line_MHz": 0.077}, "Zr": {"Vzz_1e21_V_per_m2": 2.24, "asymmetry": 0.0, "isotope": "91Zr", "quadrupole_coupling_size_MHz": 9.55, "highest_NQR_line_MHz": 2.87}, "Ir": {"Vzz_1e21_V_per_m2": -14.9, "asymmetry": 0.0, "Vzz_axis": "along c (towards a neighbouring Ir)", "isotope": "191Ir", "quadrupole_coupling_size_MHz": 295, "highest_NQR_line_MHz": 147}}}, "ground_state": {"method": "r²SCAN", "program": "dft", "energy_above_hull_meV_per_atom": 42, "magnetic_order": "none"}, "notes_on_the_results": {"notes": ["By Löwdin's projections in the DFT code, Ir's d orbitals hold 8.24 electrons, and dxy + dx²−y² − (dxz + dyz)/2 − dz² is −0.02, with z along the axis of Vzz. These counts move charge from anions to cations, so they compare only between sites with like neighbours, and to about 0.03 electron. A positive imbalance makes Vzz more positive, but uneven p orbitals, which aren't counted, often outweigh it.", "The gradient at Ir is less sure than the known error says.", "At Mg and Zr, a coarser mesh of k-points may change the gradient by up to a quarter, or by 0.04 × 10²¹ V/m² where it is small.", "The remaining notes are on the crystal's structure and ground state.", "The crystal lies 42 meV per atom above another structure of this formula, one from the Materials Project in space group Fm-3m."]}, "run_times": {"this_property": ["r²SCAN single point with electric field gradients (4 atoms, 14,976 k-points): 3.5 min on 4 vCPUs (Intel Xeon).", "r²SCAN single point with electric field gradients on a coarser k-mesh as a check (4 atoms, 5,832 k-points): 73 s on 4 vCPUs (Intel Xeon).", "r²SCAN single point (4 atoms, 3,150 k-points): 21 s on 4 vCPUs (Intel Xeon).", "Together these used 20 vCPU-minutes."]}}